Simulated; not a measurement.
{"material": "amorphous Hf₃₅Lu₃₄Zr₃₁ oxide", "nominal_atomic_percent": {"Hf": 12.37, "Lu": 12.01, "O": 64.66, "Zr": 10.95}, "how_its_cells_were_made": "The learned potential PET-MAD-S 1.6 cooled 6 melts of about 100 atoms (starting temperature 4300 to 4500 K) at 96 to 300 K/ps, with its pressure corrected to DFT's, to 45% of their starting temperature, and then to 300 K in a few ps. VASP, in r²SCAN+rVV10 without spin, then relaxed each glass's atoms and volume at 0 K. Springs kept the hot anions from pairing. So fast a quench leaves more disorder than a real glass has, and the composition may really crystallise or unmix.", "cell": "Number 4 of 5. One cell's values scatter about the glass's.", "atoms_in_the_cell": {"Hf": 12, "Lu": 12, "O": 64, "Zr": 11}, "structure": {"method": "A learned potential's quench, last relaxed in r²SCAN+rVV10 by our DFT code.", "cubic_cell_side_angstrom": 10.885, "positions_angstrom": {"Hf": [[8.49, 1.94, 0.03], [5.42, 10.63, 0.16], [10.49, 0.31, 7.76], [5.39, 7.33, 1.17], [7.03, 8.43, 4.26], [7.12, 5.66, 6.11], [3.06, 5.13, 1.22], [5.11, 7.07, 8.99], [1.75, 6.5, 9.52], [9.05, 7.41, 2.06], [10.32, 4.88, 6.82], [2.89, 10.11, 8.29]], "Lu": [[4.77, 10.6, 3.65], [10.54, 2.11, 4.56], [6.15, 10.29, 7.38], [0.61, 3.3, 9.64], [10.67, 4.66, 1.79], [4.1, 7.98, 5.95], [5.89, 3.92, 0.18], [9.55, 8.01, 7.26], [0.96, 6.41, 4.32], [8.6, 5.26, 9.71], [4.57, 5.29, 3.87], [8.09, 9.68, 9.88]], "O": [[7.74, 9.01, 7.9], [1.0, 8.4, 3.52], [0.93, 4.16, 5.6], [9.41, 8.94, 0.75], [6.8, 1.34, 6.74], [1.4, 0.75, 8.41], [4.57, 8.86, 8.03], [7.49, 3.27, 9.64], [4.53, 9.28, 1.63], [8.6, 6.0, 7.66], [3.26, 6.37, 8.07], [3.23, 9.23, 4.08], [7.38, 2.97, 1.53], [3.8, 3.75, 5.38], [1.63, 1.16, 5.17], [3.68, 3.7, 2.6], [9.96, 0.92, 1.09], [6.51, 4.49, 4.44], [5.67, 9.49, 5.4], [3.83, 3.89, 10.57], [6.78, 10.2, 3.1], [0.04, 6.69, 6.25], [3.65, 6.9, 2.35], [8.44, 1.37, 3.91], [6.37, 3.84, 7.15], [9.0, 1.09, 9.08], [1.63, 5.29, 2.63], [9.75, 3.77, 8.42], [1.15, 4.88, 8.19], [5.64, 6.99, 4.59], [3.64, 10.79, 10.13], [5.67, 6.52, 7.16], [10.68, 7.02, 9.33], [8.95, 8.93, 3.49], [2.99, 6.23, 5.27], [7.05, 7.45, 2.34], [4.27, 0.81, 7.74], [1.93, 8.61, 9.24], [2.42, 9.4, 6.48], [9.92, 3.4, 0.12], [8.12, 7.37, 5.55], [2.97, 0.75, 2.66], [1.39, 7.4, 0.68], [5.18, 1.77, 0.1], [1.41, 9.96, 0.99], [4.67, 1.51, 4.74], [3.51, 3.25, 7.94], [1.83, 1.97, 10.83], [7.55, 0.18, 0.76], [10.05, 6.23, 3.22], [6.45, 5.88, 10.03], [10.11, 9.58, 8.98], [8.69, 4.03, 5.91], [9.17, 5.96, 0.72], [9.57, 3.67, 3.32], [5.34, 5.34, 1.66], [9.78, 1.74, 6.59], [10.84, 0.16, 3.41], [1.39, 4.89, 10.85], [6.41, 10.87, 9.38], [1.06, 2.63, 2.85], [6.07, 8.51, 10.48], [3.83, 6.7, 10.61], [10.61, 9.83, 6.27]], "Zr": [[7.74, 3.19, 3.48], [8.76, 10.72, 2.58], [2.68, 4.8, 6.79], [4.97, 2.4, 6.59], [8.08, 2.67, 7.57], [0.32, 8.82, 10.57], [3.59, 2.01, 9.75], [2.5, 8.6, 2.15], [1.09, 1.01, 1.64], [1.26, 10.03, 4.88], [2.88, 2.38, 3.91]]}}, "density": {"method": "The volume that VASP's r²SCAN+rVV10 gave after the learned potential's quench.", "known_error": "It was 4% from the measured density (root mean square) in 45 oxide glasses and dense films.", "g_per_cm3": 8.07}, "thermal_conductivity": {"method": "Calculated by the harmonic theory of Allen and Feldman, in r²SCAN+rVV10 without spin, by our plane-wave PAW DFT code. That relaxed the cell's atoms again at its volume, to 0.003 eV/Å, and found its force constants by perturbation theory, at 500 eV and Γ. They were interpolated to 4×4×4 wavevectors, with the long-ranged forces of the Born charges. A mode's diffusivity sums its couplings to the others by the heat flux, and we gave that sum's delta function a Gaussian's standard deviation of 1.1 meV, which is four spacings of the lower half of the modes. The modes have Bose–Einstein statistics, and the structure is frozen at every temperature. Anharmonicity, the long free paths of sound waves, any electrons' heat and a film's interfaces are left out.", "known_error": "It usually reads low, and it failed its check on films. For about 55 bulk oxide glasses at room temperature, it gave a median 0.8 of the measured value, and 0.65 to 1.1 for eight in ten. About a quarter of those were measured as diffusivities, which we multiplied by our own heat capacities. For 19 oxide and nitride films the median was 0.8 too, but that range was 0.5 to 1.6, and it predicted the changes between one laboratory's films no better than assuming none. In–Zn and In–Ga–Zn oxides read 0.45 to 0.75, and no oxide of Hf or Zr could be checked. Other temperatures are nearly unchecked, and the cold values can be much lower still, as Si₃N₄'s was at 100 K.", "at_300_k_w_per_m_k": 0.799, "along_x_y_and_z_at_300_k_w_per_m_k": [0.82, 0.791, 0.787], "by_temperature_w_per_m_k": {"100 K": 0.402, "150 K": 0.553, "200 K": 0.664, "250 K": 0.743, "300 K": 0.799, "400 K": 0.868, "500 K": 0.905, "600 K": 0.927}}, "dielectric_response": {"method": "Perturbation theory in r²SCAN+rVV10 by our DFT code, on a shifted 2×2×2 mesh, with the ions' part from the harmonic modes at Γ. One soft mode can dominate that part in a cell.", "known_error": "These weren't themselves checked against measurements. In 356 oxide cells both constants were a median 2% above those of a method in VASP, whose static constant erred by about 25% against measured oxides. That one was 1.6 to 1.8 times too high for five of nine films with much La or Zr, and only 0.4 to 0.6 of the four highest measured constants, those of Nb₂O₅, SrTa₂O₆, LaLuO₃ and a bismuth borate.", "electronic_dielectric_constant": 4.29, "static_dielectric_constant": 19.6, "mean_born_charges_e": {"Hf": 4.92, "Lu": 3.76, "O": -2.49, "Zr": 5.0}}, "notes_on_the_results": {"remarks": ["1 of the 6 melts showed Bragg peaks at first, and ended amorphous only when cooled again, faster.", "One melt gave no relaxation. The relaxation stalled."]}, "run_times": ["r²SCAN+rVV10 relaxation, perturbation theory with a field and Allen–Feldman sums in our DFT code (99 atoms): 791 s on 16 vCPUs (AMD EPYC)."]}